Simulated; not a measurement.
{"formula": "RbUV2O8", "space_group": "P-3m1", "property": "Bader charges", "method": {"name": "r²SCAN+U (U = 1 eV on uranium and 1 eV on V), with Bader's analysis of the density", "program": "our DFT code", "known_error": "In our tests on over 100 crystals, our DFT code's and VASP's mean charges of an element differed by 0.01 e in the median, and by about 0.3 e at most, in perchlorates, where our DFT code's match a calculation with all the electrons."}, "notes": ["Sites are numbered by element in the order of the structure's list, and are given only where an element's atoms differ by 0.05 e or more.", "A Bader charge is not an oxidation state: in a salt it's usually smaller, and in an alloy it also counts how the atoms share the space.", "Our own script averages the atoms' charges, and gives any maximum of the density on a bond between two like atoms of a non-metal or metalloid to those atoms.", "The values leave out spin–orbit coupling.", "The remaining notes are on the crystal's structure and ground state.", "The ground state's moments on uranium are the spins alone, without the orbital moments that spin–orbit coupling brings. The real moments on uranium, and their order, may be quite different, or they may vanish.", "In our tests on UO₂, CeO₂ and CeF₃, the gap in r²SCAN+U was about 1 to 3 eV too narrow (against the measured gaps in Chen and Kaltsoyannis, J. Phys. Chem. C 126, 11426, 2022; Lukens et al., Chemical Science, 2023; and Itoh et al., Journal of Luminescence, 2009).", "With spin–orbit coupling a gap in r²SCAN+U is usually too narrow, so it needn't be nearer the real one than the gap without.", "r²SCAN+U can choose the wrong magnetic order, or give one to a crystal that really has none."], "caution": "The crystal's structure or ground state is in some doubt; see the notes after the results.", "values": {"mean_charges_e": {"Rb": 0.91, "U": 2.97, "V": 2.29, "O": -1.06}, "charges_of_unlike_sites_e": {"O1": -0.88, "O2": -1.12}, "mean_basin_volumes_Å3": {"Rb": 27.5, "U": 15.7, "V": 7.9, "O": 19.0}}, "structure": {"cell": {"a": 5.808, "c": 7.78}, "sites": [["Rb", "1a", 0, 0, 0], ["U", "1b", 0, 0, 0.5], ["V", "2d", "1/3", "2/3", 0.2599], ["O", "2d", "1/3", "2/3", 0.0531], ["O", "6i", 0.169, 0.831, 0.3335]], "relaxed_in": "r²SCAN+U (U = 1 eV on uranium and 1 eV on V)", "starting_structure": "a calculated one from the Alexandria database"}, "ground_state": {"method": "r²SCAN+U", "program": "our DFT code", "energy_above_hull_meV_per_atom": 14, "magnetic_order": "ferromagnetic", "kind_of_order_is_decided_in_this_method": false}, "notes_on_the_results": {"notes": ["The basins leave out 7% of the cell, where the density is under 0.001 electrons per bohr³.", "The remaining notes are on the crystal's structure and ground state.", "The magnetic order is undecided, since the lowest states are too close to rank with confidence."]}, "run_times": {"this_property": ["Our DFT code, r²SCAN+U single point with Bader charges (12 atoms, 288 k-points, spin-polarised): 10 s on 16 vCPUs (AMD EPYC)."]}}